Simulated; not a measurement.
{"formula": "CaCu2ZnAl", "space_group": "Imm2", "property": "electric field gradients and quadrupole couplings", "method": {"name": "r²SCAN", "program": "dft", "known_error": "In our tests on 74 crystals, 83 quadrupole couplings of various elements lay typically 10% from the measured ones, and within 25% four times in five, though small ones can be far off."}, "notes": ["The gradients are for atoms at rest. Vzz is the tensor's principal value of largest size. A coupling is the size of eQVzz/h, for the isotope's tabulated quadrupole moment Q (Stone, IAEA, INDC(NDS)-0833, 2021). A site's number counts its element's sites in the structure's order."], "caution": "Some of these results are doubtful; see the notes after them.", "values": {"sites": {"Ca": {"Vzz_1e21_V_per_m2": 1.12, "asymmetry": 0.23, "isotope": "43Ca", "quadrupole_coupling_size_MHz": 1.11, "highest_NQR_line_MHz": 0.236}, "Cu1": {"Vzz_1e21_V_per_m2": 1.82, "asymmetry": 0.68, "Vzz_axis": "along a", "isotope": "63Cu", "quadrupole_coupling_size_MHz": 9.68, "highest_NQR_line_MHz": 5.2}, "Cu2": {"Vzz_1e21_V_per_m2": -2.02, "asymmetry": 0.08, "Vzz_axis": "along b", "isotope": "63Cu", "quadrupole_coupling_size_MHz": 10.8, "highest_NQR_line_MHz": 5.39}, "Zn": {"Vzz_1e21_V_per_m2": 3.26, "asymmetry": 0.56, "isotope": "67Zn", "quadrupole_coupling_size_MHz": 9.61, "highest_NQR_line_MHz": 2.73}, "Al": {"Vzz_1e21_V_per_m2": -0.92, "asymmetry": 0.46, "isotope": "27Al", "quadrupole_coupling_size_MHz": 3.26, "highest_NQR_line_MHz": 0.943}}}, "structure": {"cell": {"a": 3.895, "b": 4.126, "c": 10.854}, "sites": [["Ca", "2a", 0, 0, 0], ["Cu", "2a", 0, 0, 0.3908], ["Cu", "2b", 0, 0.5, 0.2601], ["Zn", "2a", 0, 0, 0.6163], ["Al", "2b", 0, 0.5, 0.7567]], "relaxed_in": "r²SCAN", "starting_structure": "a calculated one from the Alexandria database"}, "ground_state": {"method": "r²SCAN", "program": "dft", "energy_above_hull_meV_per_atom": 100, "magnetic_order": "none"}, "notes_on_the_results": {"notes": ["By Löwdin's projections, Cu1's d orbitals hold 9.76 electrons, and dxy + dx²−y² − (dxz + dyz)/2 − dz² is +0.02, with z along the axis of Vzz; Cu2's d orbitals hold 9.77 electrons, and dxy + dx²−y² − (dxz + dyz)/2 − dz² is +0.02, with z along the axis of Vzz. These counts move charge from anions to cations, so they compare only between sites with like neighbours, and to about 0.03 electron. A positive imbalance makes Vzz more positive, but uneven p orbitals, which aren't counted, often outweigh it.", "At Ca, Zn and Al, a coarser mesh of k-points may change the gradient by up to a quarter, or by 0.04 × 10²¹ V/m² where it is small."]}, "run_times": {"this_property": ["r²SCAN single point with electric field gradients (5 atoms, 4,608 k-points): 26 s on 16 vCPUs (AMD EPYC).", "r²SCAN single point with electric field gradients (5 atoms, 2,048 k-points): 65 s on 4 vCPUs (Intel Xeon).", "r²SCAN single point (5 atoms, 1,125 k-points): 22 s on 4 vCPUs (AMD EPYC).", "Together these used 13 vCPU-minutes."]}}